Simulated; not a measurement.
{"formula": "Ga8Ge", "space_group": "Fmmm", "property": "surface energy and work function", "of": {"face": "(0 1 1)", "terminations": ["Ga2Ge, with 3 Ga at 1.79 Å beneath it as cut", "3 Ga, with 3 Ga at 1.82 Å beneath it as cut"]}, "method": {"name": "r²SCAN on a slab", "program": "dft", "known_error": "In our r²SCAN tests, work functions were 0.2 eV too low on average and up to 0.7 (37 faces of 16 crystals), and five elements' mean surface energies within 21% of measurement; compounds' are untested."}, "notes": ["The surface stress is rough: in our test on one face of a metal, it went from 0.8 to 1.9 N/m with the mesh and the thickness.", "The cut breaks 23.2 Ga–Ga (2.67 to 2.87 Å) and 9.9 Ga–Ge (2.64 to 2.85 Å) bonds per nm², for the two new faces together.", "The slab's two sides differ, so its energy and stress are their means, and any pair of numbers is in the order of the terminations.", "The slab is bare and stoichiometric. A learned potential (PET-OMat) chose its cut and starting positions, from which r²SCAN relaxed it, with its middle held. A reconstruction may have been missed, and no other thickness was tried."], "caution": "Some of these results are doubtful; see the notes after them.", "structure": {"cell": {"a": 2.788, "b": 15.005, "c": 15.614}, "sites": [["Ga", "8h", 0, 0.3342, 0], ["Ga", "8i", 0, 0, 0.1691], ["Ga", "16m", 0, 0.1666, 0.3289], ["Ge", "4a", 0, 0, 0]], "relaxed_in": "r²SCAN", "starting_structure": "a calculated one from the Alexandria database", "slab": {"atoms": 27, "thickness_A": 16.2, "surface_cell": {"a": 2.79, "b": 10.83, "gamma": 90.0}}}, "values": {"mean_surface_energy_J_per_m2": 0.43, "work_function_eV": [4.34, 4.33], "mean_tensile_surface_stress_averaged_over_directions_N_per_m": 0.5, "outer_atoms_move_out_from_slab_middle_A": [{"Ga": {"least": 0.3, "greatest": 0.68}, "Ge": -1.3}, {"Ga": {"least": -1.52, "greatest": 0.49}}]}, "ground_state": {"method": "r²SCAN", "program": "dft", "energy_above_hull_meV_per_atom": 136, "magnetic_order": "none"}, "notes_on_the_results": {"notes": ["Relaxing forms new Ga–Ge bonds of 2.51 Å in place of severed ones.", "It moves Ge atoms by up to 1.9 Å, so the values are of a face that has rearranged, and may no longer end as it was cut.", "Another cut of this face, which the learned potential puts about as low or lower, wasn't calculated to the end or failed a check.", "The remaining notes are on the crystal's structure and ground state.", "The crystal's relaxation began in space group C2/m with 9 atoms in the primitive cell, and ended within 0.03 Å of the higher symmetry of space group Fmmm."]}, "run_times": {"this_property": ["The learned potential PET-OMat, first guess at the structure, which DFT may not use (9 atoms): 7 s on 4 vCPUs (Intel Xeon).", "The learned potential PET-OMat, screening and relaxations of candidate slabs, 3 runs (at most 112 atoms): from 84 s (1 face) to 18 min (14 faces) on 16 vCPUs, summing to 21 min.", "r²SCAN relaxation in a fixed cell (18 atoms, 65 k-points, cell with vacuum, 4 steps): 69 s on 4 vCPUs (Intel Xeon 6975P-C).", "r²SCAN relaxation in a fixed cell, 5 runs (cell with vacuum): from 80 s (18 atoms, 65 k-points, 11 steps) to 5.2 min (27 atoms, 52 k-points, 15 steps) on 16 vCPUs, summing to 16 min.", "r²SCAN single point, 3 runs: from 68 s (18 atoms, 140 k-points, cell with vacuum) to 1.8 min (9 atoms, 1,440 k-points) on 4 vCPUs, summing to 4.7 min.", "r²SCAN single point, 7 runs: from 21 s (9 atoms, 1,200 k-points) to 1.7 min (36 atoms, 80 k-points, cell with vacuum) on 16 vCPUs (AMD EPYC), summing to 7.6 min.", "Together these used 12 vCPU-hours.", "These runs were for 6 cuts of its faces together."]}}